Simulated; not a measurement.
{"formula": "Sc3Cu2Zn7", "space_group": "R-3m", "property": "relaxed structure and formation energy", "method": {"name": "r²SCAN", "program": "dft", "known_error": "On alloys and other crystals with few anions or none in our tests, it missed measured formation enthalpies by 0.05 eV per atom and volumes by 1.5% on average. Its competing phases and elements may have used any of our builds. Put on one zero, their energies agreed within 0.13 meV per atom in nine of ten, but about one magnetic run in fifty ended in another state."}, "notes": ["A learned potential took the relaxation's first steps, and DFT finished it. No distortion of lower symmetry was looked for, except any that an order of spins or orbitals brings, so the crystal may be unstable against one.", "The hull is built from a list of measured and predicted phases of these elements, in the same method. Most of those were relaxed by a learned potential and then loosely by DFT, which in a few left the potential's cell as it was.", "In our tests the cohesive energies of 22 transition metals missed by 0.4 eV per atom on average, and a compound carries its elements' errors in proportion.", "The states at the Fermi level are averaged over about 0.1 eV.", "A label such as Sc1 counts that element's sites, in the structure's order.", "The formation energy is relative to hcp Sc (ferromagnetic in r²SCAN, unlike the real metal; the moments lower that metal by about 40 meV per Sc atom), fcc Cu and hcp Zn.", "Our list of phases has no other structure of this formula, so none was compared."], "values": {"formation_energy_eV_per_atom": -0.323, "energy_above_hull_meV_per_atom": 24, "cohesive_energy_eV_per_atom": 2.84, "band_gap_eV": 0.0, "states_at_fermi_level_per_eV_per_atom": 0.6, "unenhanced_sommerfeld_coefficient_mJ_per_K2_per_mol_of_atoms": 1.41, "density_g_per_cm3": 6.37, "volume_Å3_per_atom": 15.63, "magnetic_order": "none", "dimensions_of_bonding": 3, "is_polar": false, "nearest_neighbours_Å": {"Cu–Zn": 2.49, "Zn–Zn": 2.53, "Sc–Cu": 2.96, "Sc–Zn": 2.97}, "neighbours": {"Sc1": "6 Cu at 2.96 Å, 12 Zn at 3.26 Å and 2 Sc at 3.51 Å", "Sc2": "12 Zn (6 at 2.97, 3 at 3.02 and 3 at 3.07 Å) and 4 Sc (3 at 3.20 and 1 at 3.51 Å)", "Cu": "6 Zn (3 at 2.49 and 3 at 2.51 Å), 3 Sc at 2.96 Å and 3 Cu at 2.96 Å", "Zn1": "6 Zn at 2.58 Å and 6 Sc at 3.02 Å [icosahedron]", "Zn2": "2 Cu at 2.49 and 2.51 Å, 5 Zn (2 at 2.53, 1 at 2.58 and 2 at 2.60 Å) and 5 Sc (2 at 2.97, 1 at 3.07 and 2 at 3.26 Å) [icosahedron]"}, "lowest_mixture_of_other_formulas": [{"formula": "Sc6Cu7Zn16", "space_group": "Fm-3m", "share_of_atoms": 0.621, "formation_energy_eV_per_atom": -0.318, "structure_is_by_analogy": true}, {"formula": "ScZn2", "space_group": "P6/mmm", "share_of_atoms": 0.35, "formation_energy_eV_per_atom": -0.407, "structure_is_by_analogy": true}, {"formula": "Sc2Cu7Zn3", "space_group": "Cm", "share_of_atoms": 0.029, "formation_energy_eV_per_atom": -0.251, "structure_is_from": "our own calculations"}], "energy_above_that_mixture_meV_per_atom": 24}, "structure": {"cell": {"a": 5.131, "c": 24.672}, "sites": [["Sc", "3a", 0, 0, 0], ["Sc", "6c", 0, 0, 0.1421], ["Cu", "6c", 0, 0, 0.3343], ["Zn", "3b", 0, 0, 0.5], ["Zn", "18h", 0.1642, 0.8358, 0.2517]], "relaxed_in": "r²SCAN", "before_relaxation": {"source": "a calculated one from the Alexandria database", "space_group": "R-3m", "cell": {"a": 5.197, "c": 24.941}, "sites": [["Sc", "3a", 0, 0, 0], ["Sc", "6c", 0, 0, 0.1426], ["Cu", "6c", 0, 0, 0.3344], ["Zn", "3b", 0, 0, 0.5], ["Zn", "18h", 0.1639, 0.8361, 0.2512]]}}, "notes_on_the_results": {"notes": ["No lower state came from starting with parallel or opposed spins."]}, "run_times": {"relaxation_and_ground_state": ["The learned potential PET-MAD, first guess at the structure, which DFT may not use (12 atoms): 13 s on 4 vCPUs (AMD EPYC).", "r²SCAN single point, 8 runs (12 atoms): from 9 s (196 k-points, light settings) to 28 s (196 k-points, spin-polarised, light settings) on 4 vCPUs (AMD EPYC), summing to 2.3 min.", "r²SCAN single point, 4 runs (24 atoms, spin-polarised, light settings): from 14 s (98 k-points) to 35 s (128 k-points) on 16 vCPUs (AMD EPYC), summing to 1.7 min.", "r²SCAN relaxation, 2 runs (12 atoms): 12 s (242 k-points, 5 steps) and 13 s (500 k-points, 4 steps) on 16 vCPUs (AMD EPYC).", "r²SCAN single point with band energies (12 atoms, 256 k-points, bands at 150 k-points): 11 s on 16 vCPUs (AMD EPYC).", "Together these used 47 vCPU-minutes."]}}